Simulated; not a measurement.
{"formula": "Sr2Ni(PO4)2", "space_group": "P2_1/c", "property": "band gap", "method": {"name": "HSE06, without phonons or spin–orbit coupling", "program": "dft", "known_error": "In our tests on 44 magnetic insulators of 3d metals, HSE06 missed the measured gap, mostly an edge of absorption, by 0.7 eV on average, and was usually too wide."}, "notes": ["The least direct gap is taken within one spin.", "Excitations within a partly filled d shell can absorb light far below this gap.", "Coordinates of k are in the reciprocal axes of the conventional cell.", "The remaining notes are on the crystal's structure and ground state.", "r²SCAN+U can choose the wrong magnetic order, or give one to a crystal that really has none."], "caution": "The crystal's structure or ground state is in some doubt; see the notes after the results.", "structure": {"cell": {"a": 11.69, "b": 9.978, "c": 9.029, "beta": 97.47}, "sites": [["Sr", "4e", 0.153, 0.1495, 0.6662], ["Sr", "4e", 0.189, 0.727, 0.3382], ["Sr", "4e", 0.494, 0.6155, 0.6957], ["Ni", "2a", 0, 0, 0], ["Ni", "4e", 0.3244, 0.1094, 0.3739], ["P", "4e", 0.043, 0.0678, 0.2889], ["P", "4e", 0.2873, 0.0739, 0.9911], ["P", "4e", 0.374, 0.6011, 0.0625], ["O", "4e", 0.0215, 0.1558, 0.1428], ["O", "4e", 0.0562, 0.5767, 0.7298], ["O", "4e", 0.0633, 0.5824, 0.1308], ["O", "4e", 0.1515, 0.1172, 0.3873], ["O", "4e", 0.1651, 0.0203, 0.9343], ["O", "4e", 0.2948, 0.7073, 0.1155], ["O", "4e", 0.296, 0.1296, 0.1494], ["O", "4e", 0.3152, 0.1882, 0.8846], ["O", "4e", 0.3441, 0.045, 0.6025], ["O", "4e", 0.3572, 0.6019, 0.8883], ["O", "4e", 0.3737, 0.5384, 0.4701], ["O", "4e", 0.4985, 0.6321, 0.1322]], "relaxed_in": "r²SCAN+U (U = 2.4 eV on Ni)", "starting_structure": "a measured one from the Crystallography Open Database"}, "values": {"band_gap_eV": 5.32, "gap_type": "between opposite spins", "valence_top_at": "zone-boundary point k = (0.5, 0, 0)", "conduction_bottom_at": "Γ", "least_direct_gap_eV": 5.55, "least_direct_gap_at": "zone-boundary point k = (0, 0, 0.5)", "sizes_of_the_largest_moments_within_atomic_spheres_μB": {"Ni": 1.74}}, "ground_state": {"method": "r²SCAN+U", "program": "dft", "energy_above_hull_meV_per_atom": 0, "band_gap_eV": 4.03, "magnetic_order": "ferrimagnetic", "kind_of_order_is_decided_in_this_method": false}, "notes_on_the_results": {"notes": ["The valence top is in the minority spin, and the conduction bottom in the other.", "At their nearest, the two edges' k-points lie 0.27 Å⁻¹ apart.", "The remaining notes are on the crystal's structure and ground state.", "The magnetic order is undecided, since the lowest states are too close to rank with confidence.", "The gap depends on the order: in r²SCAN+U and on the same k-points, another state, with opposed spins and no net moment, has a gap that is 0.06 eV wider."]}, "run_times": {"this_property": ["HSE06 single point with band energies (78 atoms, 4 k-points, bands at 5 k-points, spin-polarised): 2.9 min on 32 vCPUs (AMD EPYC)."]}}